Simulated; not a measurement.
{"formula": "YbGeI4", "space_group": "C2/m", "property": "band gap", "method": {"name": "HSE06, without phonons or spin–orbit coupling, but for the values that name the coupling", "program": "dft", "known_error": "In our tests on two compounds of divalent ytterbium, HSE06's gap without spin–orbit coupling was 0.3 and 0.85 eV narrower than the measured one."}, "notes": ["The change that spin–orbit coupling makes to the gap is from HSE06 made self-consistent with it.", "HSE06 puts ytterbium's filled 4f levels too high, so a gap that starts from them is too narrow, and far too narrow with the coupling.", "Coordinates of k are in the reciprocal axes of the conventional cell.", "The remaining notes are on the crystal's structure and ground state.", "r²SCAN binds trivalent Yb too weakly, by about 0.6 eV for each Yb atom beyond its usual error, and divalent YbCl₂ by 0.4, in our tests against measurement.", "r²SCAN puts ytterbium's filled 4f states too high, so the real gap may be much wider than r²SCAN's."], "structure": {"cell": {"a": 15.755, "b": 4.32, "c": 7.506, "beta": 118.53}, "sites": [["Yb", "2a", 0, 0, 0], ["Ge", "2d", 0, 0.5, 0.5], ["I", "4i", 0.1262, 0, 0.4661], ["I", "4i", 0.3721, 0, 0.0457]], "relaxed_in": "r²SCAN+rVV10", "starting_structure": "a calculated one from the Open Quantum Materials Database"}, "values": {"band_gap_eV": 2.03, "gap_type": "indirect, but nearly direct", "valence_top_at": "Γ", "conduction_bottom_at": "zone-boundary point k = (1, 0, 0)", "least_direct_gap_eV": 2.05, "least_direct_gap_at": "zone-boundary point k = (1, 0, 0)", "band_gap_with_spin_orbit_eV": 1.44, "least_direct_gap_with_spin_orbit_eV": 1.45}, "ground_state": {"method": "r²SCAN+rVV10", "program": "dft", "energy_above_hull_meV_per_atom": 26, "band_gap_eV": 0.25, "band_gap_with_spin_orbit_eV": 0.0, "magnetic_order": "none"}, "notes_on_the_results": {"notes": ["The remaining notes are on the crystal's structure and ground state.", "Spin–orbit coupling takes the ground state's density of states at the Fermi level from 0.00 to 1.62 per eV per atom."]}, "run_times": {"this_property": ["HSE06 single point with band energies, 3 runs (6 atoms): from 78 s (45 k-points, bands at 7 k-points) to 3.5 min (80 k-points, bands at 5 k-points) on 16 vCPUs, summing to 6.4 min.", "HSE06+SOC single point with band energies (6 atoms, 45 k-points, bands at 3 k-points): 11 min on 16 vCPUs (Intel Xeon).", "Together these used 4.6 vCPU-hours."]}}